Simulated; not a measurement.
{"step": "Al(CH3CH(CH2)CH3)F2* → Al(CH3CH(CH2)CH3)F* + F*", "abbreviations": {"CH3CH(CH2)CH3": "isobutyl, C4H9"}, "face": "RuAl(100)", "about": "Part of a network of reactions for the thermal atomic layer deposition of RuAl on itself. The slab was cut from the crystal at rev-vdW-DF2's lattice (a = 2.993 Å), and is 8.8 Å thick, with its lowest 57% of atoms held and Al outermost. In rev-vdW-DF2 it had the lowest surface energy of 8 endings of 5 low-index faces that aren't polar, each in its smallest cell, at chemical potentials midway between those of the film's equilibria with its two neighbouring solids. In rev-vdW-DF2's tests of this slab with Cl, CO and an adatom, a finer k-mesh than the energies' moved an energy of adsorption by up to 0.02 eV (0.9%), a wider cell (where the site was the same) by 0.02 eV (0.9%), and more held layers by 0.02 eV (1.2%), where the percentages are of those energies' mean size.", "method": "Plane-wave PAW DFT in our DFT code. rev-vdW-DF2 made the structures and vibrations, from starts that learned potentials proposed, and r²SCAN+rVV10, optB88-vdW and RPBE are single points on those structures. optB88-vdW is close kin to rev-vdW-DF2, so their agreement shows little, and RPBE has no dispersion, so it binds large fragments too weakly. A star marks what is adsorbed. Each fragment is alone in its cell on a clean face, where a film that grows is crowded and rough. Energies are electronic, with no zero-point energy unless they say so. The slab is Al48Ru36, with its lowest 48 atoms held, in a cell of 1.07 nm² by 27.5 Å, with a dipole correction. Its k-mesh is 2×2 shifted for structures and 3×3 for energies, which are extrapolated from a Gaussian smearing of 0.2 eV. Each energy had a search for lower electronic states. rev-vdW-DF2's also tested for a magnet, and the other methods have spin only where it found one. Wavenumbers are with the slab held still, so by the reduced mass the stretch of a bond to one of its atoms is too low, by up to about half where that atom is much the lighter. Reactants and products are each at their lowest found, and apart, from runs that aren't among those timed here. Free molecules and solids were relaxed in rev-vdW-DF2 too, in cells and meshes of their own, and each method has one cutoff for them and the slab. Atoms count as bonded within 1.22 times the sum of their covalent radii plus 0.1 Å, and hollows of different stacking aren't told apart.", "search": "The learned potential PET-MAD began 18 scans and 40 guesses with the bonds half made, and refined the lowest, which it also tried at 24 other places. Another learned potential climbed from 32 copies of the lowest tops. DFT tried 4 of the lowest paths, and a lower one may exist. Moves between sites and conformers are taken to be faster than the step. One calculator jumped between all these structures, which is the likely cause of any warning on its trajectory's energy.", "known_errors": ["Against 15 barriers of small molecules on Ru, Rh, Ir and NiAl, derived from measurements (three are those of functionals that match molecular beams, one of them RPBE), the mean absolute error was 0.41 eV (46% of the mean size) in rev-vdW-DF2, 0.50 (55%) in r²SCAN+rVV10, 0.35 (39%) in optB88-vdW and 0.16 (18%) in RPBE. On average rev-vdW-DF2 put the 7 from the gas 0.56 eV (77%) too low, the 5 splittings on the surface 0.29 eV (31%) too low and the 3 recombinations 0.28 eV (22%) too high. In rev-vdW-DF2, 29 differences between them of over 0.2 eV (0.87 on average) were 58% off, and 86% had the right sign. So rev-vdW-DF2 missed our pass mark (0.2 eV and 25%, with differences under 50% off and 85% right in sign). RPBE met it. Trends between faces are barely tested. No measured case had a halogen, a precursor or a large ligand, or was on Mo or a silicide.", "In all 26 whole reactions that were checked against tabulated enthalpies (of metal halides, carbonyls and RuO₄), all four methods put the way from the gaseous precursor to the film too far uphill, by a mean 1.6 to 1.9 eV a molecule (47% to 57% of the mean size). Their spread doesn't show this error, and how it's shared among the steps is unknown.", "A random 162 steps were searched again on PET-MAD alone, about three times as hard and from another seed. In rev-vdW-DF2 its top was over 0.1 eV lower (about 14% of a typical barrier) in 24, and that much higher in 11. Only 10 of the lower ones were converged saddles that lead to the products, and those were at most 0.5 eV lower.", "As a test of the program alone, VASP made r²SCAN+rVV10 single points on the same structures for 1099 steps of smaller fragments without spin. Its barriers differed from our DFT code's by a mean 0.004 eV (0.6% of their mean size), and by at most 0.03."], "outcome": "The top is a saddle that was converged on DFT's forces, with a negative curvature along its mode. DFT relaxations from its two sides gave the structures before and after it. Those could stop at 0.05 eV/Å, so either may be a shelf and no true minimum.", "top_above_the_reactants_eV": {"rev-vdW-DF2": 1.05, "r²SCAN+rVV10": 1.27, "optB88-vdW": 1.02, "RPBE": 0.94, "range": "0.33 eV, 31% of their mean size (0.25 eV without RPBE)"}, "top_above_the_free_molecule_eV": {"rev-vdW-DF2": -1.53, "r²SCAN+rVV10": -1.6, "optB88-vdW": -1.67, "RPBE": -0.67, "range": "1.00 eV, 73% of their mean size (0.14 eV without RPBE)", "signs": "agree"}, "reaction_energy_eV": {"rev-vdW-DF2": 0.84, "r²SCAN+rVV10": 1.06, "optB88-vdW": 0.82, "RPBE": 0.65, "range": "0.41 eV, 49% of their mean size (0.24 eV without RPBE)", "signs": "agree"}, "rates": {"about": "By transition-state theory, at kT/h over the highest in free energy of the top and the two sides, with no tunnelling, diffusion or count of equivalent paths. Where two fragments meet, a constant is per site, and is to be multiplied by both coverages. The adsorbate's atoms vibrate harmonically on a rigid slab, with imaginary modes and those under 50 cm⁻¹ raised to that, which understates the entropy of what is loosely bound.", "°C": [200, 300, 400], "forward": {"rev-vdW-DF2_zero_point_change_to_the_top_eV": -0.02, "rev-vdW-DF2_prefactor_over_the_top_at_300_°C_per_s": "6.6e+12", "log10_rate_constant_per_s": {"rev-vdW-DF2": [1.8, 3.7, 5.1], "r²SCAN+rVV10": [-0.5, 1.8, 3.5], "optB88-vdW": [2.2, 4.1, 5.4], "RPBE": [3.0, 4.8, 6.0], "range": [3.5, 3.0, 2.5], "range_without_RPBE": [2.7, 2.3, 1.9]}}, "backward": {"rev-vdW-DF2_zero_point_change_to_the_top_eV": 0.0, "rev-vdW-DF2_prefactor_over_the_top_at_300_°C_per_s": "1.5e+12", "log10_rate_constant_per_s": {"rev-vdW-DF2": [9.9, 10.3, 10.6], "r²SCAN+rVV10": [9.9, 10.3, 10.6], "optB88-vdW": [10.1, 10.5, 10.7], "RPBE": [9.1, 9.7, 10.1], "range": [1.0, 0.8, 0.6], "range_without_RPBE": [0.2, 0.2, 0.1]}}, "from_the_gas": {"about": "Of an ideal gas that is trapped at every collision, and then either leaves or takes this step, on 15 sites a nm².", "collisions_per_site_and_s_at_10_Pa": [7300.0, 6600.0, 6100.0], "log10_chance_per_collision": {"rev-vdW-DF2": [0.0, 0.0, 0.0], "r²SCAN+rVV10": [0.0, 0.0, 0.0], "optB88-vdW": [0.0, 0.0, 0.0], "RPBE": [0.0, -0.3, -0.8], "range": [0.0, 0.3, 0.8], "range_without_RPBE": [0.0, 0.0, 0.0]}}}, "in_rev-vdW-DF2": {"apart": {"Al(CH3CH(CH2)CH3)F2*": "Al to 4 Al and 1 Ru; F to 1 Al (×2)", "Al(CH3CH(CH2)CH3)F*": "Al to 4 Al and 1 Ru; F to 1 Al", "F*": "F to 1 Al"}, "along_the_path": {"before": {"eV_against_the_top_on_the_structures_mesh": -0.97, "parting_Al1–F16_Å": 1.85, "bonded": "Al to 4 Al and 1 Ru; F to 1 Al (×2)"}, "top": {"eV_against_the_top_on_the_structures_mesh": 0.0, "parting_Al1–F16_Å": 3.33, "bonded": "Al to 4 Al and 1 Ru; F to 1 Al; F to 2 Al"}, "after": {"eV_against_the_top_on_the_structures_mesh": -0.03, "parting_Al1–F16_Å": 3.6, "bonded": "Al to 4 Al and 1 Ru; F to 1 Al; F to 2 Al"}}, "at_the_top": {"bonds_to_the_slab_Å": {"Al1–Ru(s)": [2.43], "Al1–Al(s)": [2.7, 2.84, 2.9, 3.02], "F15–Al(s)": [1.88], "F16–Al(s)": [1.83, 2.26]}, "own_bonds_Å": {"Al1–C2": 1.98, "C2–C5": 1.53, "C5–C7": 1.53, "C5–C11": 1.53, "Al1–F15": 1.86}, "bader_charge_e": -0.69, "bader_charges_e": {"Al1": 1.95, "C2": -0.67, "C5": 0.1, "C7": 0.01, "C11": 0.02, "F15": -0.96, "F16": -0.95}, "work_function_eV": {"clean": 3.36, "with_it": 3.57}, "d_band_centre_of_the_bonded_atoms_when_clean_eV": -1.24, "largest_move_of_a_slab_atom_Å": 0.62, "wavenumbers_cm-1": "103i 38 60 73 93 104 131 155 198 211 216 232 265 337 340 367 402 455 498 593 621 796 891 940 956 1002 1008 1153 1171 1185 1290 1313 1344 1360 1385 1410 1429 1437 1449 2852 2876 2892 2898 2928 2962 2969 2996 3008", "structure_Å": "Al1 0.00 0.00 1.79; C2 0.11 -0.55 3.69; H3 -0.75 -0.03 4.16; H4 1.01 -0.02 4.06; C5 0.14 -2.01 4.14; H6 0.20 -2.03 5.25; C7 -1.14 -2.75 3.75; H8 -1.13 -3.79 4.11; H9 -2.03 -2.25 4.15; H10 -1.25 -2.79 2.65; C11 1.38 -2.74 3.62; H12 1.44 -3.77 4.01; H13 2.31 -2.21 3.88; H14 1.36 -2.81 2.51; F15 -0.32 1.82 2.05; F16 3.30 -0.41 1.66; Ru(s) 0.12 -0.14 -0.64; Al(s) -2.16 -0.60 0.05; Al(s) 0.56 -2.39 0.03; Al(s) -0.36 2.15 0.20; Al(s) 2.42 0.24 0.20; Al(s) 4.58 -1.36 0.05"}}, "notes": ["No barrier was sought between the gas and its adsorbed state."], "run_times": ["a search for a fragment's poses with the learned potential PET-MAD (100 atoms): 622 s on 16 vCPUs (Intel Xeon).", "a search for a step's saddles with the learned potential PET-MAD (100 atoms): 2,287 s on 16 vCPUs (Intel Xeon).", "rev-vdW-DF2 search for a saddle and its ends in our DFT code, with the learned potential PET-MAD choosing the steps, 2 runs (100 atoms): 568 to 634 s each on 16 vCPUs (AMD EPYC).", "rev-vdW-DF2 relaxation of a slab in our DFT code (84 atoms): 28 s on 16 vCPUs (AMD EPYC).", "rev-vdW-DF2 single point on a slab in our DFT code, with a search for lower electronic states, 3 runs (84 to 100 atoms): 16 to 472 s each on 16 vCPUs (AMD EPYC).", "r²SCAN+rVV10 single point on a slab in our DFT code, with a search for lower electronic states, 2 runs (84 to 100 atoms): 105 to 134 s each on 16 vCPUs (AMD EPYC).", "optB88-vdW single point on a slab in our DFT code, with a search for lower electronic states, 2 runs (84 to 100 atoms): 30 to 45 s each on 16 vCPUs (AMD EPYC).", "RPBE single point on a slab in our DFT code, with a search for lower electronic states, 2 runs (84 to 100 atoms): 25 to 36 s each on 16 vCPUs (AMD EPYC).", "searches for saddles and their ends with a learned potential, and not DFT (100 atoms): 15 s on one shared H100.", "rev-vdW-DF2 force constants of an adsorbate by finite differences in our DFT code, 3 runs (100 atoms): 579 to 1,014 s each on 16 vCPUs (Intel Xeon)."]}